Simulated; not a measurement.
{"formula": "YMg14Si", "space_group": "Amm2", "property": "electric field gradients and quadrupole couplings", "method": {"name": "r²SCAN", "program": "dft", "known_error": "In our tests on 74 crystals, 83 quadrupole couplings of various elements lay typically 10% from the measured ones, and within 25% four times in five, though small ones can be far off."}, "notes": ["The gradients are for atoms at rest. Vzz is the tensor's principal value of largest size. A coupling is the size of eQVzz/h, for the isotope's tabulated quadrupole moment Q (Stone, IAEA, INDC(NDS)-0833, 2021). A site's number counts its element's sites in the structure's order."], "caution": "Some of these results are doubtful; see the notes after them.", "values": {"sites": {"Y": {"Vzz_1e21_V_per_m2": 2.49, "asymmetry": 0.74}, "Mg1": {"Vzz_1e21_V_per_m2": 0.6, "asymmetry": 0.17, "Vzz_axis": "along a", "isotope": "25Mg", "quadrupole_coupling_size_MHz": 2.89, "highest_NQR_line_MHz": 0.861}, "Mg2": {"Vzz_1e21_V_per_m2": 0.35, "asymmetry": 0.47, "Vzz_axis": "along c", "isotope": "25Mg", "quadrupole_coupling_size_MHz": 1.7, "highest_NQR_line_MHz": 0.49}, "Mg3": {"Vzz_1e21_V_per_m2": -0.25, "asymmetry": 0.31, "Vzz_axis": "along b (towards a neighbouring Mg)", "isotope": "25Mg", "quadrupole_coupling_size_MHz": 1.22, "highest_NQR_line_MHz": 0.36}, "Mg4": {"Vzz_1e21_V_per_m2": -0.36, "asymmetry": 0.33, "Vzz_axis": "towards a neighbouring Y", "isotope": "25Mg", "quadrupole_coupling_size_MHz": 1.74, "highest_NQR_line_MHz": 0.513}, "Mg5": {"Vzz_1e21_V_per_m2": -1.07, "asymmetry": 0.47, "Vzz_axis": "at 80° to its shortest bond (to Si)", "isotope": "25Mg", "quadrupole_coupling_size_MHz": 5.13, "highest_NQR_line_MHz": 1.48}, "Mg6": {"Vzz_1e21_V_per_m2": 0.26, "asymmetry": 0.78, "Vzz_axis": "at 41° to its shortest bond (to Mg)", "isotope": "25Mg", "quadrupole_coupling_size_MHz": 1.25, "highest_NQR_line_MHz": 0.344}, "Mg7": {"Vzz_1e21_V_per_m2": -0.59, "asymmetry": 0.32, "Vzz_axis": "at 37° to its shortest bond (to Mg)", "isotope": "25Mg", "quadrupole_coupling_size_MHz": 2.83, "highest_NQR_line_MHz": 0.832}, "Si": {"Vzz_1e21_V_per_m2": -4.31, "asymmetry": 0.5}}}, "structure": {"cell": {"a": 10.306, "b": 6.15, "c": 11.345}, "sites": [["Y", "2a", 0, 0, 0], ["Mg", "2b", 0.5, 0, 0.0116], ["Mg", "2b", 0.5, 0, 0.5083], ["Mg", "4c", 0.2288, 0, 0.359], ["Mg", "4c", 0.2587, 0, 0.8471], ["Mg", "4d", 0, 0.2426, 0.7484], ["Mg", "4e", 0.5, 0.2448, 0.2613], ["Mg", "8f", 0.2529, 0.2497, 0.1013], ["Si", "2a", 0, 0, 0.5245]], "relaxed_in": "r²SCAN", "starting_structure": "a calculated one from the Alexandria database"}, "ground_state": {"method": "r²SCAN", "program": "dft", "energy_above_hull_meV_per_atom": 110, "magnetic_order": "none"}, "notes_on_the_results": {"notes": ["At Mg1, a coarser mesh of k-points changes the gradient by 9%.", "At Mg2, a coarser mesh of k-points changes the gradient by 8%.", "At Mg3, a coarser mesh of k-points changes the gradient by 8%.", "At Mg4, a coarser mesh of k-points changes the gradient by 6%.", "At Mg6, a coarser mesh of k-points changes the gradient by 13%.", "At Y and Si, a coarser mesh of k-points may change the gradient by up to a quarter, or by 0.04 × 10²¹ V/m² where it is small.", "The remaining notes are on the crystal's structure and ground state.", "Learned potentials relaxed some other structures of this formula and put them higher, and DFT didn't calculate them, so one may still be lower."]}, "run_times": {"this_property": ["r²SCAN single point with electric field gradients, 2 runs (16 atoms): 7 s (256 k-points) and 31 s (648 k-points) on 16 vCPUs."]}}